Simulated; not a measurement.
{"formula": "CaLa4Y3Se8", "space_group": "R-3m", "property": "Bader charges", "method": {"name": "r²SCAN+rVV10, with Bader's analysis of the density", "program": "our DFT code", "known_error": "In our tests on over 100 crystals, our DFT code's and VASP's mean charges of an element differed by 0.01 e in the median, and by about 0.3 e at most, in perchlorates, where our DFT code's match a calculation with all the electrons."}, "notes": ["A Bader charge is not an oxidation state: in a salt it's usually smaller, and in an alloy it also counts how the atoms share the space.", "Our own script averages the atoms' charges, and gives any maximum of the density on a bond between two like atoms of a non-metal or metalloid to those atoms.", "Electrons between the atoms, as in an electride, count as an atom's unless the density has a maximum there."], "values": {"mean_charges_e": {"Ca": 1.42, "La": 1.47, "Y": 1.76, "Se": -1.57}, "mean_basin_volumes_Å3": {"Ca": 13.3, "La": 23.7, "Y": 16.1, "Se": 32.4}}, "structure": {"cell": {"a": 8.32, "c": 20.806}, "sites": [["Ca", "3a", 0, 0, 0], ["La", "3b", 0, 0, 0.5], ["La", "9d", 0.5, 0, 0.5], ["Y", "9e", 0.5, 0, 0], ["Se", "6c", 0, 0, 0.2565], ["Se", "18h", 0.1661, 0.8339, 0.5897]], "relaxed_in": "r²SCAN+rVV10", "starting_structure": "a calculated one from the Alexandria database"}, "ground_state": {"method": "r²SCAN+rVV10", "program": "our DFT code", "energy_above_hull_meV_per_atom": 14, "magnetic_order": "none"}, "run_times": {"this_property": ["Our DFT code, r²SCAN+rVV10 single point with Bader charges (16 atoms, 8×8×8 k-mesh): 21 s on 16 vCPUs (AMD EPYC)."]}}